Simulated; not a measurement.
{"formula": "Ir3Pd", "space_group": "I4/mmm", "property": "relaxed structure and formation energy", "method": {"name": "r²SCAN", "program": "our DFT code", "known_error": "On alloys and other crystals with few anions or none in our tests, it missed measured formation enthalpies by 0.05 eV per atom and volumes by 1.5% on average. Its competing phases and elements may have used any of our builds. Put on one zero, their energies agreed within 0.13 meV per atom in nine of ten, but about one magnetic run in fifty ended in another state."}, "notes": ["A learned potential took the relaxation's first steps, and DFT finished it. No distortion of lower symmetry was looked for, except any that an order of spins or orbitals brings, so the crystal may be unstable against one.", "The values with spin–orbit coupling rest on a further run, with no atom moved. All the others leave it out. In our tests on six compounds, our DFT code and VASP differed by 0.01 eV per atom on average in the coupling's effect on the formation energy.", "The hull is built from a list of measured and predicted phases of these elements, in the same method. Most of those were relaxed by a learned potential and then loosely by DFT, which in a few left the potential's cell as it was.", "In our tests the cohesive energies of 22 transition metals missed by 0.4 eV per atom on average, and a compound carries its elements' errors in proportion.", "The states at the Fermi level are averaged over about 0.1 eV.", "A label such as Ir1 counts that element's sites, in the structure's order.", "The formation energy is relative to fcc Ir and fcc Pd (ferromagnetic in r²SCAN, unlike the real metal; the moments lower that metal by about 10 meV per Pd atom).", "Our list of phases has no other structure of this formula, so none was compared."], "values": {"formation_energy_eV_per_atom": 0.127, "energy_above_hull_meV_per_atom": 127, "cohesive_energy_eV_per_atom": 6.24, "band_gap_eV": 0.0, "states_at_fermi_level_per_eV_per_atom": 1.16, "unenhanced_sommerfeld_coefficient_mJ_per_K2_per_mol_of_atoms": 2.72, "density_g_per_cm3": 19.82, "volume_Å3_per_atom": 14.31, "magnetic_order": "none", "formation_energy_with_spin_orbit_eV_per_atom": 0.117, "band_gap_with_spin_orbit_eV": 0.0, "states_at_fermi_level_with_spin_orbit_per_eV_per_atom": 1.14, "dimensions_of_bonding": 3, "is_polar": false, "nearest_neighbours_Å": {"Ir–Ir": 2.72, "Ir–Pd": 2.72}, "neighbours": {"Ir1": "4 Pd at 2.72 Å and 8 Ir at 2.73 Å [cuboctahedron]", "Ir2": "8 Ir (4 at 2.72 and 4 at 2.73 Å) and 4 Pd at 2.73 Å [cuboctahedron]", "Pd": "12 Ir (4 at 2.72 and 8 at 2.73 Å) [cuboctahedron]"}, "shortest_distances_of_other_pairs_Å": {"Pd–Pd": 3.85}, "lowest_mixture_of_other_formulas": [{"formula": "Ir", "share_of_atoms": 0.75}, {"formula": "Pd", "share_of_atoms": 0.25}], "energy_above_that_mixture_meV_per_atom": 127}, "structure": {"cell": {"a": 3.845, "c": 7.74}, "sites": [["Ir", "2a", 0, 0, 0], ["Ir", "4d", 0, 0.5, 0.25], ["Pd", "2b", 0, 0, 0.5]], "relaxed_in": "r²SCAN", "before_relaxation": {"source": "a calculated one from the Alexandria database", "space_group": "I4/mmm", "cell": {"a": 3.88, "c": 7.79}, "sites": [["Ir", "2a", 0, 0, 0], ["Ir", "4d", 0, 0.5, 0.25], ["Pd", "2b", 0, 0, 0.5]]}}, "notes_on_the_results": {"notes": ["The relaxed crystal is itself among the listed phases, one built by analogy with a form of NiIr₃.", "No lower state came from starting with parallel or opposed spins. The first, coarse run had moments, which died in the relaxation."]}, "run_times": {"relaxation_and_ground_state": ["The learned potential PET-MAD, first guess at the structure, which DFT may not use (4 atoms): 12 s on 4 vCPUs (Intel Xeon).", "Our DFT code, r²SCAN single point, 16 runs: from 7 s (4 atoms, 147 k-points, spin-polarised) to 32 s (8 atoms, 300 k-points, spin-polarised, light settings) on 4 vCPUs (Intel Xeon), summing to 3.6 min.", "Our DFT code, r²SCAN relaxation, 2 runs (4 atoms, 800 k-points, spin-polarised, 5 steps): 15 to 19 s each on 4 vCPUs (Intel Xeon).", "Our DFT code, r²SCAN relaxation (4 atoms, 3,456 k-points, 5 steps): 15 s on 16 vCPUs (Intel Xeon).", "Our DFT code, r²SCAN single point with band energies (4 atoms, 800 k-points, bands at 301 k-points): 14 s on 4 vCPUs (Intel Xeon).", "Our DFT code, r²SCAN single point with density of states (4 atoms, 15×15×15 k-mesh): 22 s on 4 vCPUs (Intel Xeon).", "Our DFT code, r²SCAN+SOC single point with density of states (4 atoms, 15×15×15 k-mesh): 23 s on 16 vCPUs (Intel Xeon).", "Together these used 30 vCPU-minutes."]}}